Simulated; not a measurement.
{"material": "amorphous SiO₂/largely crystalline HfO₂ with an oxide layer of 75% Pr and 25% Sr", "family": "dipole layers between amorphous silica and largely crystalline hafnia", "design": {"dopant": "Sr", "codopant": "Pr", "share": 75}, "added_cations_1e14_per_cm2": {"Pr": 5.44, "Sr": 1.81}, "method": "Learned potentials made this structure. NEP89 quenched the two films, and PET-MAD relaxed them, and then, with every mass set to 25 u, melted the middle of the stack at 5000 K, held it at 3200 K for 4.5 ps, cooled it to 1400 K in 9 ps and then to 100 K, and relaxed it. r²SCAN in our DFT code at 500 eV (PAW, Γ point, dipole correction) then relaxed it for up to 12 steps, towards 0.12 eV/Å. Atoms tagged 0 stayed where the potentials put them, and those tagged 2 moved as one body. The undoped stacks' and crystalline oxides' values were calculated beforehand in our DFT code, with the same PAW files. A threshold shift is the vacuum step of a blank, which is the same stack with a layer of HfO₂, less this stack's. The learned potential is poor for open 4f shells, so it melted La in place of Pr, and only the DFT relaxation tells the two apart. There Pr is trivalent, with its 4f electrons held in the core, so their levels are left out of the gap.", "check_against_measurements": "This method missed its check: for six elements, differences between mean shifts were 0.32 V off, where 0.25 was allowed and predicting no change gives 0.44. That supports a large change's direction, and not its size. The other quantities are unchecked. No measured shift was compared for Pr. Measured with Sr alone, in other stacks: the most negative of five caps of unknown dose (Kirsch et al., Applied Physics Letters, 2008), whose shifts were 0.25 to 0.6 V in size (Sivasubramani et al., VLSI Symposium 2007).", "limits": "There is no silicon channel, gate metal or fixed charge, and the layer was put at the interface by hand. The potentials have no explicit long-range electrostatics. PET-MAD's energies favour large dipoles more than r²SCAN's do, so it probably exaggerates differences between layers. The slab's free faces can set its gap. The melt's height is fixed by an assumed volume for each oxide, which the added thickness mostly repeats.", "note": "This is one small glass. Its step scatters from glass to glass by 0.6 to 1.2 V, depending on the layer, so only the mean of many is a prediction. A state's shares are as our DFT code divides it among the atoms, and another division would give other shares.", "caution": "Some of these results are doubtful; see the notes after them.", "zero_of_the_shifts": "The blank only adds HfO₂ to HfO₂, which should shift nothing, yet its vacuum step lies 0.26 ± 0.05 V from that of the stack with no layer, for an unknown cause. So the zero of these shifts is unsure by about that much, and those from the blank were mostly more negative than the measured ones.", "threshold_shift_of_all_cells_V": {"mean": -0.801, "standard_error": 0.067, "cells": 128, "mean_from_the_stack_with_no_layer": -0.536}, "r2SCAN": {"vacuum_step_hafnia_less_silica_eV": -1.088, "slab_gap_eV": 4.433, "highest_filled_state_shares": {"O": 0.95, "Si": 0.02, "Hf": 0.02, "Pr": 0.01, "Sr": 0.0}, "lowest_empty_state_shares": {"O": 0.41, "Si": 0.01, "Hf": 0.57, "Pr": 0.01, "Sr": 0.01}, "threshold_shift_V": 0.34, "largest_force_left_eV_per_angstrom": 0.363, "dopants": {"Pr": {"effective_coordination_number": 5.95, "oxygen_bond_angstrom": 2.443, "share_of_its_oxygens_on_Si": 0.52, "share_of_its_oxygens_on_Hf": 0.52}, "Sr": {"effective_coordination_number": 5.21, "oxygen_bond_angstrom": 2.571, "share_of_its_oxygens_on_Si": 0.91, "share_of_its_oxygens_on_Hf": 0.09}}, "Si_O_Si_bridges": 41, "oxygens_on_one_Si": 14, "O_O_bonds": 0}, "structure_from_the_learned_potentials": {"cell_angstrom": [10.5, 10.5, 29.0], "elements": "O Si Si O Si Si O O O O O O O O Si Si O Si O O Si O Si O O O O O O O O O Si Si Si Si O Si O O O O O O O O O Si Si Si O O Si O Si Si Si O O Si O Si O O O O O O O O Si O O O O Hf O Hf Hf O O Hf O O Hf O O O O O O O O O Hf O O O O Hf Hf O Hf Hf Hf O O Hf O Hf O O Hf Hf Hf O Hf O Hf Hf O Hf O O O O O O O O O O O O Hf O O Hf O O Hf Hf O O O O Pr O O Pr O Pr Sr O Pr O O O Pr O Sr Pr O", "tags": "0011110101001001111010101000011110000011100111111000010001011110000010012121122121112112222211121212122112222122222112121111111221211112222112121111111111111111111", "positions_angstrom": [[3.792, 8.636, 7.574], [7.759, 6.128, 5.841], [9.609, 1.137, 9.328], [4.98, 9.684, 12.215], [10.407, 8.734, 8.814], [0.112, 7.573, 11.714], [2.529, 9.743, 5.645], [4.521, 5.021, 9.822], [0.84, 8.974, 7.448], [9.517, 7.419, 8.709], [9.82, 1.981, 7.976], [0.315, 0.647, 5.956], [0.597, 8.438, 10.309], [5.934, 2.507, 5.55], [5.158, 8.145, 8.315], [5.482, 10.18, 13.802], [9.542, 5.307, 14.65], [3.185, 1.211, 8.935], [4.459, 0.815, 14.371], [5.305, 6.587, 7.933], [10.478, 9.014, 14.458], [7.894, 6.068, 7.452], [5.664, 4.169, 10.761], [7.062, 10.428, 5.505], [6.872, 0.575, 13.548], [6.581, 5.103, 5.393], [7.075, 1.338, 7.702], [5.059, 8.904, 5.267], [7.426, 7.683, 5.432], [1.424, 6.844, 12.178], [0.582, 0.015, 14.597], [5.189, 8.45, 9.926], [8.576, 5.241, 11.225], [0.003, 4.905, 5.98], [1.467, 10.311, 6.729], [2.9, 5.617, 5.774], [6.392, 8.9, 7.572], [5.436, 4.038, 5.858], [6.941, 5.226, 11.158], [7.453, 9.123, 11.535], [8.411, 1.513, 10.296], [0.161, 3.307, 5.826], [8.515, 2.015, 5.654], [6.192, 3.016, 9.72], [10.283, 8.81, 12.771], [0.364, 1.169, 10.404], [2.632, 2.451, 9.87], [9.802, 3.949, 13.801], [6.111, 1.579, 9.0], [7.073, 1.446, 6.084], [10.377, 5.223, 7.578], [4.625, 1.343, 8.282], [3.629, 8.592, 5.938], [9.026, 4.942, 9.708], [6.535, 8.962, 5.933], [9.963, 1.967, 6.356], [4.356, 5.309, 8.198], [1.976, 1.36, 12.446], [9.2, 5.596, 5.258], [1.903, 1.365, 10.898], [2.843, 0.119, 10.168], [6.039, 9.54, 10.95], [9.5, 10.053, 8.92], [1.372, 5.433, 5.306], [4.016, 4.548, 5.187], [2.956, 5.472, 7.399], [5.168, 4.098, 7.473], [2.117, 0.875, 7.803], [6.074, 0.39, 10.094], [3.246, 7.139, 5.366], [9.157, 5.873, 8.431], [0.919, 3.727, 14.023], [4.129, 7.575, 23.813], [5.227, 3.543, 12.156], [0.631, 10.389, 23.768], [5.984, 0.012, 19.671], [9.33, 9.325, 18.115], [0.631, 3.77, 22.278], [4.131, 9.021, 22.291], [9.355, 6.772, 18.064], [5.883, 5.184, 21.797], [2.294, 5.474, 19.572], [7.585, 4.062, 20.13], [7.637, 1.258, 19.92], [4.13, 3.769, 22.281], [5.688, 8.828, 14.615], [5.524, 1.682, 18.672], [5.883, 10.434, 21.807], [0.63, 5.135, 23.753], [7.628, 10.389, 23.768], [7.633, 5.136, 23.754], [2.381, 5.183, 21.798], [6.423, 5.146, 14.732], [0.578, 6.59, 19.994], [2.249, 0.013, 19.657], [7.628, 2.331, 23.809], [7.548, 6.59, 19.887], [7.628, 7.576, 23.812], [9.301, 1.513, 18.161], [5.88, 6.431, 23.383], [7.675, 7.984, 18.427], [4.128, 2.329, 23.812], [0.631, 9.023, 22.294], [0.606, 2.716, 18.391], [7.57, 2.724, 18.428], [2.381, 2.654, 21.996], [9.381, 7.908, 22.002], [7.63, 9.022, 22.292], [9.379, 10.435, 21.812], [5.829, 5.495, 19.687], [5.88, 7.908, 22.0], [2.38, 10.436, 21.809], [9.38, 6.43, 23.384], [9.379, 1.188, 23.392], [2.38, 6.431, 23.383], [0.562, 9.247, 20.174], [9.353, 5.367, 19.663], [0.63, 2.331, 23.808], [9.353, 0.156, 19.704], [5.88, 1.184, 23.39], [2.719, 1.57, 18.491], [0.49, 7.987, 18.505], [2.027, 9.343, 18.059], [3.791, 6.358, 15.96], [0.644, 4.064, 20.124], [5.914, 4.222, 18.11], [6.16, 9.341, 18.068], [9.379, 2.656, 21.998], [4.134, 10.387, 23.765], [4.106, 6.549, 19.415], [4.131, 5.135, 23.754], [4.114, 9.666, 20.055], [9.375, 3.974, 18.217], [0.594, 1.265, 19.861], [5.365, 5.267, 16.308], [9.381, 5.183, 21.796], [5.878, 2.656, 21.997], [7.629, 3.77, 22.279], [2.381, 7.909, 22.001], [4.104, 4.024, 20.048], [4.076, 2.994, 18.188], [2.38, 1.186, 23.391], [7.676, 9.216, 20.155], [0.63, 7.575, 23.812], [8.925, 9.153, 14.912], [2.237, 4.115, 18.05], [8.823, 0.479, 12.286], [0.71, 2.2, 16.471], [6.202, 6.726, 17.585], [9.148, 0.953, 15.928], [4.345, 3.438, 16.181], [4.025, 8.105, 17.469], [7.529, 7.309, 13.944], [0.813, 7.868, 15.2], [6.167, 2.798, 14.236], [7.317, 2.323, 16.485], [8.975, 2.526, 14.059], [9.184, 6.737, 11.616], [2.192, 1.78, 14.679], [1.874, 6.693, 17.83], [3.015, 8.413, 11.314], [1.282, 5.694, 15.569], [9.253, 4.202, 12.232]]}, "structure_after_r2SCAN": {"cell_angstrom": [10.5, 10.5, 29.0], "elements": "O Si Si O Si Si O O O O O O O O Si Si O Si O O Si O Si O O O O O O O O O Si Si Si Si O Si O O O O O O O O O Si Si Si O O Si O Si Si Si O O Si O Si O O O O O O O O Si O O O O Hf O Hf Hf O O Hf O O Hf O O O O O O O O O Hf O O O O Hf Hf O Hf Hf Hf O O Hf O Hf O O Hf Hf Hf O Hf O Hf Hf O Hf O O O O O O O O O O O O Hf O O Hf O O Hf Hf O O O O Pr O O Pr O Pr Sr O Pr O O O Pr O Sr Pr O", "tags": "0011110101001001111010101000011110000011100111111000010001011110000010012121122121112112222211121212122112222122222112121111111221211112222112121111111111111111111", "positions_angstrom": [[3.792, 8.636, 7.574], [7.759, 6.128, 5.841], [9.592, 1.168, 9.341], [4.64, 9.751, 12.181], [10.424, 8.723, 8.818], [-0.143, 7.644, 11.73], [2.529, 9.743, 5.645], [4.416, 5.061, 9.798], [0.84, 8.974, 7.448], [9.516, 7.425, 8.681], [9.82, 1.981, 7.976], [0.315, 0.647, 5.956], [0.568, 8.332, 10.334], [5.934, 2.507, 5.55], [5.158, 8.145, 8.315], [4.999, 10.241, 13.817], [8.954, 5.466, 14.268], [3.169, 1.245, 8.944], [3.843, 0.734, 14.406], [5.305, 6.587, 7.933], [9.793, 9.312, 14.229], [7.894, 6.068, 7.452], [5.548, 4.192, 10.68], [7.062, 10.428, 5.505], [6.3, 0.757, 13.578], [6.581, 5.103, 5.393], [7.075, 1.338, 7.702], [5.059, 8.904, 5.267], [7.426, 7.683, 5.432], [1.073, 6.999, 12.526], [-0.177, 0.338, 14.178], [5.053, 8.484, 9.918], [8.412, 5.254, 11.116], [0.003, 4.905, 5.98], [1.467, 10.311, 6.729], [2.9, 5.617, 5.774], [6.392, 8.9, 7.572], [5.436, 4.038, 5.858], [6.782, 5.258, 11.123], [7.128, 9.112, 11.65], [8.252, 1.508, 10.122], [0.161, 3.307, 5.826], [8.515, 2.015, 5.654], [6.165, 3.064, 9.678], [9.854, 8.948, 12.587], [0.28, 1.351, 10.461], [2.604, 2.54, 9.782], [9.341, 4.034, 13.611], [6.13, 1.592, 9.019], [7.073, 1.446, 6.084], [10.377, 5.223, 7.578], [4.625, 1.343, 8.282], [3.629, 8.592, 5.938], [8.879, 4.909, 9.628], [6.535, 8.962, 5.933], [9.963, 1.967, 6.356], [4.356, 5.309, 8.198], [1.982, 1.739, 12.414], [9.2, 5.596, 5.258], [1.845, 1.556, 10.886], [2.735, 0.221, 10.222], [5.772, 9.582, 10.987], [9.574, 10.061, 9.0], [1.372, 5.433, 5.306], [4.016, 4.548, 5.187], [2.956, 5.472, 7.399], [5.168, 4.098, 7.473], [2.117, 0.875, 7.803], [5.967, 0.461, 10.192], [3.246, 7.139, 5.366], [9.157, 5.873, 8.431], [0.439, 3.886, 13.952], [3.167, 8.094, 23.221], [4.931, 3.547, 11.968], [-0.33, 10.909, 23.176], [5.03, 0.492, 19.101], [8.385, 9.863, 17.473], [-0.331, 4.289, 21.686], [3.17, 9.54, 21.699], [8.398, 7.288, 17.425], [4.921, 5.704, 21.204], [1.374, 5.97, 18.984], [6.625, 4.582, 19.565], [6.674, 1.716, 19.419], [3.168, 4.288, 21.688], [5.221, 8.865, 14.587], [4.581, 2.172, 18.148], [4.921, 10.954, 21.214], [-0.332, 5.654, 23.161], [6.667, 10.908, 23.175], [6.671, 5.655, 23.161], [1.419, 5.702, 21.205], [5.706, 5.364, 14.33], [-0.35, 7.097, 19.279], [1.313, 0.46, 19.056], [6.666, 2.85, 23.217], [6.642, 7.108, 19.31], [6.666, 8.095, 23.219], [8.358, 2.045, 17.758], [4.918, 6.95, 22.791], [6.747, 8.482, 17.827], [3.167, 2.848, 23.219], [-0.331, 9.542, 21.701], [-0.35, 3.184, 17.894], [6.628, 3.184, 17.969], [1.42, 3.174, 21.404], [8.419, 8.428, 21.409], [6.669, 9.541, 21.7], [8.418, 10.954, 21.219], [4.931, 6.009, 19.104], [4.918, 8.427, 21.408], [1.418, 10.955, 21.216], [8.418, 6.949, 22.791], [8.417, 1.707, 22.8], [1.418, 6.95, 22.791], [-0.375, 9.701, 19.501], [8.433, 5.905, 19.056], [-0.331, 2.85, 23.215], [8.432, 0.608, 19.152], [4.918, 1.703, 22.798], [1.839, 2.034, 17.938], [-0.377, 8.453, 17.709], [1.181, 9.84, 17.405], [3.024, 6.838, 15.278], [-0.28, 4.582, 19.556], [4.978, 4.674, 17.551], [5.2, 9.818, 17.496], [8.418, 3.175, 21.405], [3.173, 10.906, 23.173], [3.208, 7.055, 18.867], [3.17, 5.654, 23.161], [3.169, 10.132, 19.484], [8.436, 4.474, 17.67], [-0.306, 1.734, 19.335], [4.536, 5.694, 15.752], [8.42, 5.702, 21.203], [4.917, 3.175, 21.404], [6.667, 4.29, 21.686], [1.419, 8.428, 21.409], [3.139, 4.532, 19.473], [3.143, 3.488, 17.682], [1.419, 1.705, 22.798], [6.741, 9.701, 19.553], [-0.331, 8.095, 23.22], [8.212, 9.453, 14.482], [1.293, 4.586, 17.429], [8.304, 0.659, 12.252], [-0.21, 2.352, 16.12], [5.289, 7.147, 17.076], [8.267, 1.18, 15.631], [3.424, 3.829, 15.623], [3.204, 8.565, 16.895], [7.108, 7.335, 13.674], [-0.046, 8.279, 15.251], [5.268, 2.889, 14.094], [6.454, 2.642, 16.064], [8.428, 2.676, 13.795], [9.003, 6.757, 11.476], [1.542, 1.922, 14.637], [1.113, 7.148, 17.27], [2.831, 8.357, 11.39], [0.776, 6.028, 15.038], [9.156, 4.161, 11.984]]}, "notes_on_the_results": {"known_limit": "Where our DFT code holds a lanthanide's 4f shell in the core, it uses pslibrary's PAW files with an added f projector. That projector was set by agreement with VASP, so a repeat in VASP isn't wholly independent. "}, "run_times": ["melt and quench of 2 cells with the learned potential PET-MAD, 64 runs (163 atoms): 2,326 to 5,967 s each on 4 vCPUs (AMD EPYC, Intel Xeon).", "r²SCAN relaxation in our DFT code, 128 runs (163 atoms): 181 to 1,067 s each on 16 vCPUs (AMD EPYC, Intel Xeon).", "HSE06 single point in our DFT code, 4 runs (163 atoms): 485 to 1,467 s each on 16 vCPUs (AMD EPYC, Intel Xeon)."]}